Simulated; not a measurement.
{"step": "CH3NHCH2* → CH3NHCH* + H*", "face": "Ir(111)", "about": "Part of a network of reactions for the thermal atomic layer deposition of Ir on itself. The slab was cut from the crystal at rev-vdW-DF2's lattice (a = 3.859 Å), and is 11.1 Å thick, with its lowest 67% of atoms held. In rev-vdW-DF2's tests of this slab with Cl, CO and an adatom, a finer k-mesh than the energies' moved an energy of adsorption by up to 0.02 eV (1.0%), a wider cell (where the site was the same) by 0.05 eV (2.3%), and more held layers by 0.06 eV (2.9%), where the percentages are of those energies' mean size.", "method": "Plane-wave PAW DFT in our DFT code. rev-vdW-DF2 made the structures and vibrations, from starts that learned potentials proposed, and r²SCAN+rVV10, optB88-vdW and RPBE are single points on those structures. optB88-vdW is close kin to rev-vdW-DF2, so their agreement shows little, and RPBE has no dispersion, so it binds large fragments too weakly. A star marks what is adsorbed. Each fragment is alone in its cell on a clean face, where a film that grows is crowded and rough. Energies are electronic, with no zero-point energy unless they say so. The slab is Ir96, with its lowest 64 atoms held, in a cell of 1.03 nm² by 30 Å, with a dipole correction. Its k-mesh is 2×2 shifted for structures and 3×3 shifted for energies, which are extrapolated from a Gaussian smearing of 0.2 eV. Each energy had a search for lower electronic states. rev-vdW-DF2's also tested for a magnet, and the other methods have spin only where it found one. Wavenumbers are with the slab held still, so by the reduced mass the stretch of a bond to one of its atoms is too low, by up to about half where that atom is much the lighter. Reactants and products are each at their lowest found, and apart, from runs that aren't among those timed here. Atoms count as bonded within 1.22 times the sum of their covalent radii plus 0.1 Å, and hollows of different stacking aren't told apart.", "search": "The learned potential PET-MAD began 18 scans and 40 guesses with the bonds half made, and refined the lowest, which it also tried at 24 other places. Another learned potential climbed from 32 copies of the lowest tops. DFT tried 1 of the lowest paths, and a lower one may exist. Moves between sites and conformers are taken to be faster than the step. One calculator jumped between all these structures, which is the likely cause of any warning on its trajectory's energy.", "known_errors": ["Against 15 barriers of small molecules on Ru, Rh, Ir and NiAl, derived from measurements (three are those of functionals that match molecular beams, one of them RPBE), the mean absolute error was 0.41 eV (46% of the mean size) in rev-vdW-DF2, 0.50 (55%) in r²SCAN+rVV10, 0.35 (39%) in optB88-vdW and 0.16 (18%) in RPBE. On average rev-vdW-DF2 put the 7 from the gas 0.56 eV (77%) too low, the 5 splittings on the surface 0.29 eV (31%) too low and the 3 recombinations 0.28 eV (22%) too high. In rev-vdW-DF2, 29 differences between them of over 0.2 eV (0.87 on average) were 58% off, and 86% had the right sign. So rev-vdW-DF2 missed our pass mark (0.2 eV and 25%, with differences under 50% off and 85% right in sign). RPBE met it. Trends between faces are barely tested. No measured case had a halogen, a precursor or a large ligand, or was on Mo or a silicide.", "A random 162 steps were searched again on PET-MAD alone, about three times as hard and from another seed. In rev-vdW-DF2 its top was over 0.1 eV lower (about 14% of a typical barrier) in 24, and that much higher in 11. Only 10 of the lower ones were converged saddles that lead to the products, and those were at most 0.5 eV lower.", "As a test of the program alone, VASP made r²SCAN+rVV10 single points on the same structures for 1099 steps of smaller fragments without spin. Its barriers differed from our DFT code's by a mean 0.004 eV (0.6% of their mean size), and by at most 0.03."], "outcome": "The top is a saddle that was converged on DFT's forces, with a negative curvature along its mode. DFT relaxations from its two sides gave the structures before and after it. Those could stop at 0.05 eV/Å, so either may be a shelf and no true minimum.", "top_above_the_reactants_eV": {"rev-vdW-DF2": 0.46, "r²SCAN+rVV10": 0.39, "optB88-vdW": 0.58, "RPBE": 0.56, "range": "0.19 eV, 38% of their mean size (0.19 eV without RPBE)"}, "reaction_energy_eV": {"rev-vdW-DF2": -0.18, "r²SCAN+rVV10": -0.25, "optB88-vdW": -0.09, "RPBE": -0.09, "range": "0.16 eV, 105% of their mean size (0.16 eV without RPBE)", "signs": "agree"}, "rates": {"about": "By transition-state theory, at kT/h over the highest in free energy of the top and the two sides, with no tunnelling, diffusion or count of equivalent paths. Where two fragments meet, a constant is per site, and is to be multiplied by both coverages. The adsorbate's atoms vibrate harmonically on a rigid slab, with imaginary modes and those under 50 cm⁻¹ raised to that, which understates the entropy of what is loosely bound.", "°C": [200, 300, 400], "forward": {"rev-vdW-DF2_zero_point_change_to_the_top_eV": -0.15, "rev-vdW-DF2_prefactor_over_the_top_at_300_°C_per_s": "4.6e+12", "log10_rate_constant_per_s": {"rev-vdW-DF2": [9.3, 9.9, 10.4], "r²SCAN+rVV10": [10.0, 10.5, 10.9], "optB88-vdW": [8.1, 8.9, 9.5], "RPBE": [8.3, 9.1, 9.7], "range": [1.9, 1.6, 1.4], "range_without_RPBE": [1.9, 1.6, 1.4]}}, "backward": {"rev-vdW-DF2_zero_point_change_to_the_top_eV": -0.01, "rev-vdW-DF2_prefactor_over_the_top_at_300_°C_per_s": "6.2e+12", "log10_rate_constant_per_s": {"rev-vdW-DF2": [6.0, 7.2, 8.1], "r²SCAN+rVV10": [6.0, 7.2, 8.0], "optB88-vdW": [5.7, 6.9, 7.8], "RPBE": [6.0, 7.2, 8.0], "range": [0.3, 0.3, 0.3], "range_without_RPBE": [0.3, 0.3, 0.3]}}}, "in_rev-vdW-DF2": {"apart": {"CH3NHCH2*": "C to 1 Ir; N to 1 Ir", "CH3NHCH*": "C to 2 Ir; N to 1 Ir", "H*": "H to 1 Ir"}, "along_the_path": {"before": {"eV_against_the_top_on_the_structures_mesh": -0.42, "parting_C1–H2_Å": 1.1, "bonded": "C to 1 Ir; N to 1 Ir"}, "top": {"eV_against_the_top_on_the_structures_mesh": 0.0, "parting_C1–H2_Å": 1.44, "bonded": "C to 2 Ir; H to 1 Ir; N to 1 Ir"}, "after": {"eV_against_the_top_on_the_structures_mesh": -0.56, "parting_C1–H2_Å": 2.86, "bonded": "C to 2 Ir; H to 2 Ir; N to 1 Ir"}}, "at_the_top": {"bonds_to_the_slab_Å": {"C1–Ir(s)": [2.08, 2.21], "H2–Ir(s)": [1.67], "N4–Ir(s)": [2.15]}, "own_bonds_Å": {"C1–H3": 1.1, "C1–N4": 1.48, "N4–H5": 1.03, "N4–C6": 1.48, "C6–H7": 1.1, "C6–H8": 1.1, "C6–H9": 1.1}, "bader_charge_e": -0.0, "bader_charges_e": {"C1": 0.06, "H2": 0.01, "H3": 0.07, "N4": -0.93, "H5": 0.39, "C6": 0.29, "H7": 0.05, "H8": 0.05, "H9": 0.02}, "work_function_eV": {"clean": 5.75, "with_it": 4.51}, "d_band_centre_of_the_bonded_atoms_when_clean_eV": -2.13, "largest_move_of_a_slab_atom_Å": 0.14, "wavenumbers_cm-1": "709i 117 155 226 273 294 417 486 602 683 857 953 1001 1027 1104 1126 1206 1354 1388 1429 1431 1926 2927 2934 3006 3042 3304", "structure_Å": "C1 0.00 0.00 1.73; H2 -0.99 1.04 1.80; H3 -0.48 -0.50 2.59; N4 1.25 0.71 2.08; H5 1.94 0.01 2.38; C6 1.15 1.79 3.08; H7 0.48 2.57 2.70; H8 2.15 2.23 3.23; H9 0.76 1.39 4.03; Ir(s) 0.34 -1.24 0.09; Ir(s) -1.04 1.13 0.13; Ir(s) 1.78 1.15 0.04"}}, "run_times": ["a search for a fragment's poses with the learned potential PET-MAD (105 atoms): 566 s on 16 vCPUs (Intel Xeon).", "a search for a step's saddles with the learned potential PET-MAD (105 atoms): 813 s on 16 vCPUs (AMD EPYC).", "rev-vdW-DF2 search for a saddle and its ends in our DFT code, with the learned potential PET-MAD choosing the steps (105 atoms): 1,002 s on 16 vCPUs (AMD EPYC).", "rev-vdW-DF2 relaxation of a slab in our DFT code (96 atoms): 58 s on 16 vCPUs (AMD EPYC).", "rev-vdW-DF2 single point on a slab in our DFT code, with a search for lower electronic states, 3 runs (96 to 105 atoms): 37 to 459 s each on 16 vCPUs (AMD EPYC).", "r²SCAN+rVV10 single point on a slab in our DFT code, with a search for lower electronic states, 2 runs (96 to 105 atoms): 276 to 326 s each on 16 vCPUs (AMD EPYC).", "optB88-vdW single point on a slab in our DFT code, with a search for lower electronic states, 2 runs (96 to 105 atoms): 70 to 97 s each on 16 vCPUs (AMD EPYC, Intel Xeon).", "RPBE single point on a slab in our DFT code, with a search for lower electronic states, 2 runs (96 to 105 atoms): 52 to 112 s each on 16 vCPUs (AMD EPYC, Intel Xeon).", "searches for saddles and their ends with a learned potential, and not DFT (105 atoms): 8 s on one shared H100.", "rev-vdW-DF2 force constants of an adsorbate by finite differences in our DFT code, 2 runs (105 atoms): 716 to 1,352 s each on 16 vCPUs (AMD EPYC, Intel Xeon)."]}